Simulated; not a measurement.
{"formula": "NbNi3", "space_group": "Pmmn", "property": "relaxed structure and ground state", "method": {"name": "r²SCAN+rVV10", "program": "dft", "in_general": "The crystal is relaxed with density functional theory in a plane-wave PAW code, using r²SCAN+rVV10, with spin. That is r²SCAN, a meta-GGA functional, with the nonlocal rVV10 term for dispersion forces. DFT starts from a learned potential's guess (PET-MAD or PET-OMat) where that lies near the starting structure, and from the starting structure too where the guess goes far. A few collinear magnetic orders are tried wherever a moment survives, and the relaxation keeps the starting symmetry unless such an order lowers it. All this is at 0 K, for perfectly ordered crystals, without zero-point energy, spin–orbit coupling or a Hubbard U."}, "structure": {"origin_choice": 2, "cell": {"a": 4.202, "b": 5.048, "c": 4.499}, "sites": [["Nb", "2a", 0.25, 0.25, 0.1507], ["Ni", "2b", 0.25, 0.75, 0.1836], ["Ni", "4e", 0.25, 0.001, 0.6582]], "relaxed_in": "r²SCAN+rVV10", "starting_structure": "a measured one from the Crystallography Open Database", "before_relaxation": {"space_group": "Pmmn", "origin_choice": 2, "cell": {"a": 4.25, "b": 5.11, "c": 4.54}, "sites": [["Nb", "2a", 0.25, 0.25, 0.167], ["Ni", "2b", 0.25, 0.75, 0.167], ["Ni", "4e", 0.25, 0, 0.667]]}}, "values": {"volume_Å3_per_atom": 11.93, "density_g_per_cm3": 9.36, "formation_energy_eV_per_atom": -0.285, "cohesive_energy_eV_per_atom": 5.66, "band_gap_eV": 0.0, "magnetic_order": "none"}, "measured": ["Measured at an unlisted temperature: a = 4.250 Å, b = 5.110 Å and c = 4.540 Å (Zhurnal Neorganicheskoi Khimii 3, 1626, 1958; COD 1522733). The relaxed volume is 3.2% smaller. In the measured cell, the relaxed fractional coordinates put every atom within 0.08 Å of its measured place."], "notes_on_the_results": {"notes": ["Relaxed NbNi₃: space group Pmmn, 8 atoms in the primitive cell, 11.93 Å³ per atom, 9.36 g/cm³", "Neighbours: Nb has 12 Ni at 2.53 to 2.61 Å [anticuboctahedron]. Ni1 has 8 Ni (2 at 2.48, 4 at 2.55 and 2 at 2.68 Å) and 4 Nb (2 at 2.53 and 2 at 2.58 Å) [anticuboctahedron]. Ni2 has 8 Ni at 2.48 to 2.68 Å and 4 Nb (1 at 2.55, 2 at 2.60 and 1 at 2.61 Å) [anticuboctahedron]. The shortest Nb–Nb distance is 3.55 Å.", "Formation energy: −0.285 eV per atom, from bcc Nb (space group Im-3m) and ferromagnetic fcc Ni (space group Fm-3m).", "Cohesive energy: 5.66 eV per atom, from free atoms. The elements' own are Nb 6.77, Ni 4.91. The calculated values leave out spin–orbit coupling.", "Magnetism: no moments. No lower state came from starting with parallel or opposed spins.", "Band gap (r²SCAN+rVV10): none, so it is a metal. The density of states at the Fermi level, averaged over about 0.1 eV, is 0.62 per eV per atom."]}, "run_times": {"this_calculation": ["r²SCAN+rVV10 single point, 9 runs (8 atoms): from 10 s (336 k-points, spin-polarised, light settings) to 34 s (896 k-points) on 4 vCPUs, summing to 3.0 min.", "r²SCAN+rVV10 single point, 3 runs (spin-polarised, light settings): from 10 s (16 atoms, 168 k-points) to 32 s (8 atoms, 336 k-points) on 16 vCPUs (AMD EPYC), summing to 64 s.", "r²SCAN+rVV10 relaxation, 2 runs (8 atoms): 11 s (420 k-points, 6 steps) and 11 s (896 k-points, 4 steps) on 16 vCPUs (AMD EPYC).", "r²SCAN+rVV10 single point with band energies (8 atoms, 490 k-points, bands at 380 k-points): 7 s on 16 vCPUs (AMD EPYC).", "Together these used 37 vCPU-minutes."]}}